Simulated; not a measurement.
{"formula": "C10H8Br2Fe", "space_group": "P2_1", "property": "spin–orbit splittings at the band edges", "method": {"name": "r²SCAN with spin–orbit coupling", "program": "dft", "known_error": "In our tests on 11 semiconductors with no atom heavier than tellurium, r²SCAN's split-off energies were typically 5% under the measured ones (in Carrier and Wei, arXiv:cond-mat/0403409), while its gaps are usually too narrow, and its spin splittings have had only one test against measurement (Sakano et al., arXiv:1205.3005)."}, "notes": ["The bands, and so the gap, were made self-consistent with spin–orbit coupling, with no atom moved.", "Coordinates of k are in the reciprocal axes of the conventional cell.", "The remaining notes are on the crystal's structure and ground state.", "In a crystal of molecules, the gap in r²SCAN+rVV10 was typically 35 to 45% narrower than by G₀W₀ in our tests."], "values": {"r²SCAN_gap_without_the_coupling_eV": 3.09, "r²SCAN_gap_with_the_coupling_eV": 3.05, "valence_top_at": "near k = (0, 0.08, 0.5)", "conduction_bottom_at": "near k = (0.5, 0.17, 0)", "valence_spin_splitting_meV": 3, "valence_spin_splitting_coefficient_α_eV_Å": "under 0.05", "conduction_spin_splitting_meV": 8, "conduction_spin_splitting_coefficient_α_eV_Å": 0.07}, "structure": {"cell": {"a": 6.171, "b": 9.968, "c": 7.752, "beta": 98.31}, "sites": [["Fe", "2a", 0.137, -0.0008, 0.2776], ["C", "2a", -0.0032, 0.1486, 0.1205], ["C", "2a", 0.0286, 0.3268, 0.6928], ["C", "2a", 0.0709, 0.9828, 0.5261], ["C", "2a", 0.0759, 0.0444, 0.0198], ["C", "2a", 0.1076, 0.433, 0.5952], ["C", "2a", 0.1765, 0.1992, 0.2396], ["C", "2a", 0.1985, 0.8115, 0.3713], ["C", "2a", 0.2618, 0.9074, 0.5052], ["C", "2a", 0.3052, 0.0325, 0.0774], ["C", "2a", 0.3692, 0.127, 0.2136], ["H", "2a", 0.0189, 0.484, 0.0793], ["H", "2a", 0.0641, 0.066, 0.6143], ["H", "2a", 0.1211, 0.27, 0.797], ["H", "2a", 0.1714, 0.6816, 0.8903], ["H", "2a", 0.1668, 0.2753, 0.3377], ["H", "2a", 0.2737, 0.4702, 0.613], ["H", "2a", 0.4245, 0.9199, 0.5758], ["H", "2a", 0.4683, 0.6411, 0.7161], ["Br", "2a", 0.3817, 0.6764, 0.3027], ["Br", "2a", 0.4932, 0.9154, 0.9783]], "relaxed_in": "r²SCAN+rVV10", "starting_structure": "a measured one from the Crystallography Open Database"}, "ground_state": {"method": "r²SCAN+rVV10", "program": "dft", "energy_above_hull_meV_per_atom": 287, "magnetic_order": "none"}, "notes_on_the_results": {"notes": ["Without the coupling, the valence edge at the zone-boundary point k = (0, 0, 0.5) has three levels within 55 meV. With it, the second pair of levels there lies 46 meV lower than the first, and the third 102 meV lower. The closest fit to one threefold level has a split-off energy of 69 meV. That doesn't count as a value, since without the coupling another level lies only 56 meV beyond them, and may be among those pairs.", "Without the coupling, the conduction edge isn't a threefold level that lies clear of the other bands, so it gets no split-off energy.", "Spins at the valence edge: the band's two branches lie 3.3 meV apart. The edge lies 0.053 Å⁻¹ from the zone-boundary point k = (0, 0, 0.5), where time reversal makes them meet, and under 1 meV higher than the band there. Near that point they have no splitting that is linear in k, or one with a coefficient under 0.05 eV Å. The fit gives about 0.031, which is too small to be resolved here.", "Spins at the conduction edge: the band's two branches lie 7.8 meV apart. The edge lies 0.105 Å⁻¹ from the zone-boundary point k = (0.5, 0, 0), where time reversal makes them meet, and 3.8 meV lower than the band there. Near that point they part by 2αk, with a linear coefficient α of 0.07 eV Å roughly along [0 0 1], under 0.05 along [0 1 0], and next to nothing at right angles to both. The spins point towards the point or away from it, in a radial pattern, one way where k lies along [0 1 0] and the other way where it lies across that. Their component along any one axis makes up at most 84% of their squared length, with each direction of k weighted by its splitting squared. But the spin–orbit field that splits the branches keeps less to one axis than the spins do, since they follow it more fully along some axes than along others. The field's share, which is the largest α² over the sum of α² along α's three principal axes, is 75%, and counts as the overall share. Rashba's pattern makes up 0% of the spins' squared length, with the same weights."]}, "run_times": {"this_property": ["r²SCAN single point (42 atoms, 24 k-points): 28 s on 4 vCPUs (Intel Xeon).", "r²SCAN single point (42 atoms, 80 k-points): 36 s on 16 vCPUs (Intel Xeon).", "r²SCAN single point with band energies, 2 runs (42 atoms, 24 k-points): 22 s (bands at 21 k-points) and 51 s (bands at 75 k-points) on 16 vCPUs (Intel Xeon).", "r²SCAN+SOC single point with band energies (42 atoms, 24 k-points, with a search for the band edges over many further k-points): 96 s on 16 vCPUs (Intel Xeon).", "Together these used 57 vCPU-minutes."]}}